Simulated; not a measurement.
{"formula": "FeP2O6", "space_group": "C2/c", "property": "effective masses", "method": {"name": "r²SCAN+U without spin–orbit coupling or phonons, as the bare bands' conductivity masses, averaged over each edge's carriers at 300 K", "program": "The DFT code and BoltzTraP2 26.3.1"}, "notes": ["A carrier's mass is the harmonic mean over directions.", "The distance to the next band is the least at one k-point, among the states within 0.1 eV of the edge.", "The moments are held in their order, which a real crystal may have lost at 300 K. Another order, even of nearly the same energy, can halve or double a heavy mass.", "Values are capped at 50 mₑ. A heavier mass is only rough, and the interpolation's noise can make it far too light.", "These masses can depend strongly on the U, and with the same U two codes differed by a quarter in one of our tests. Real carriers in such a crystal may hop as small polarons, which are left out.", "The remaining notes are on the crystal's structure and ground state.", "In our tests on oxides, the gap in r²SCAN with a U missed measured ones by 0.5 eV on average, and was about as often too wide as too narrow.", "r²SCAN+U can choose the wrong magnetic order, or give one to a crystal that really has none."], "caution": "Some of these results are doubtful; see the notes after them.", "values": {"electron_mass_mₑ": 46, "electron_masses_by_direction_mₑ": {"at 22° from the normal to the bc plane": 18, "along b": "over 50", "at 22° from c": "over 50"}, "electron_density_of_states_mass_mₑ": 14, "effective_density_of_conduction_states_at_300_K_per_cm3": 1.3e+21, "distance_to_the_next_conduction_band_of_its_spin_eV": 0.0, "hole_mass_mₑ": 20, "hole_masses_by_direction_mₑ": {"at 22° from the normal to the bc plane": 7.1, "along b": "over 50", "at 22° from c": "over 50"}, "hole_density_of_states_mass_mₑ": 13, "effective_density_of_valence_states_at_300_K_per_cm3": 1.2e+21, "distance_to_the_next_valence_band_of_its_spin_eV": 0.0}, "structure": {"cell": {"a": 11.972, "b": 8.397, "c": 9.97, "beta": 118.84}, "sites": [["Fe", "4c", 0.25, 0.25, 0], ["Fe", "4e", 0, 0.5501, 0.25], ["P", "8f", 0.0108, 0.2352, 0.4779], ["P", "8f", 0.1942, 0.0056, 0.6974], ["O", "8f", 0.0371, 0.3744, 0.4083], ["O", "8f", 0.0452, 0.2591, 0.9166], ["O", "8f", 0.0777, 0.113, 0.1548], ["O", "8f", 0.1401, 0.1362, 0.5644], ["O", "8f", 0.2029, 0.4197, 0.8187], ["O", "8f", 0.2273, 0.077, 0.8471]], "relaxed_in": "r²SCAN+U (U = 2.5 eV on Fe)", "starting_structure": "a measured one from the Crystallography Open Database"}, "ground_state": {"method": "r²SCAN+U", "program": "dft", "energy_above_hull_meV_per_atom": 0, "magnetic_order": "antiferromagnetic"}, "notes_on_the_results": {"notes": ["Electrons: 18.3 mₑ at 22° from the normal to the bc plane, 110 along b and 1000 at 22° from c, with a harmonic mean of 46.4. Their density-of-states mass, with all bands and valleys, is 13.7 mₑ. At the edge's own wavevector, the next band of its spin lies 0.07 eV higher. Among the states within 0.1 eV of the edge, that vertical distance falls to zero.", "Holes: 7.14 mₑ at 22° from the normal to the bc plane, 140 along b and over 1200 at 22° from c, with a harmonic mean of 20.3. Their density-of-states mass, with all bands and valleys, is 12.9 mₑ. At the edge's own wavevector, the next band of its spin lies 0.13 eV lower. Among the states within 0.1 eV of the edge, that vertical distance falls to zero.", "The magnetic cell is twice as large as the crystal's primitive cell. That folds the bands, so the next band can be the same one, brought from another wavevector.", "The interpolation failed our checks on a uniform k-mesh of 72 points, so these masses are from one of 180, with any finer points near the band edges."], "on_the_method": {"known_error": "We have no test on magnets or on bands as narrow as its electrons' and holes', whose masses depend strongly on the functional and the U, and whose real carriers often hop as small polarons."}}, "run_times": {"this_property": ["r²SCAN+U single point with band energies, 17 runs (72 atoms, 60 k-points, spin-polarised): from 77 s (bands at 26 k-points) to 10 min (bands at 275 k-points) on 16 vCPUs, summing to 72 min.", "BoltzTraP2, band interpolation and Boltzmann transport, 2 runs (72 atoms, 26 bands): 4 s (142 irreducible k-points) and 8 s (638 irreducible k-points) on 4 vCPUs (AMD EPYC).", "Together these used 19 vCPU-hours."]}}